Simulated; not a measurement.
{"formula": "Sc4CoPd3", "space_group": "P4/mmm", "property": "altermagnetism and spin splitting", "method": {"name": "r²SCAN", "program": "dft", "known_error": "Its classing of a given order agreed with a second analysis for all 137 antiferromagnets in our tests, so it is as sure as the calculated order and structure."}, "notes": ["The remaining notes are on the crystal's structure and ground state.", "r²SCAN puts the magnetic metals Cr, Fe and Co too low in energy beside many of their compounds, so one that has been made can seem unstable, most of all where that element is among its competing phases.", "r²SCAN can give a metal moments that are too large, or that the real one lacks, and can choose the wrong order."], "values": {"is_altermagnet": false, "largest_spin_moment_within_a_sphere_μB": 1.47}, "structure": {"cell": {"a": 3.265, "c": 13.005}, "sites": [["Sc", "2g", 0, 0, 0.1166], ["Sc", "2g", 0, 0, 0.3723], ["Co", "1c", 0.5, 0.5, 0], ["Pd", "1d", 0.5, 0.5, 0.5], ["Pd", "2h", 0.5, 0.5, 0.2487]], "relaxed_in": "r²SCAN", "starting_structure": "a calculated one from the Alexandria database"}, "ground_state": {"method": "r²SCAN", "program": "dft", "energy_above_hull_meV_per_atom": 7, "magnetic_order": "antiferromagnetic"}, "notes_on_the_results": {"notes": ["In the calculated order, spins are parallel out to 11.77 Å, and opposed in all of the Co–Co pairs at 13.01 Å and in none at 13.06 Å. The real crystal's pattern can be another.", "It isn't an altermagnet, since a translation takes one spin's atoms to the other's, which makes the two spins' bands the same at every k-point. None of the orders that were searched is one."]}}